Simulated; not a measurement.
{"formula": "Na3ScCr2S6", "space_group": "C2/m", "property": "band gap", "method": {"name": "HSE06, without phonons or spin–orbit coupling", "program": "dft", "known_error": "In our tests on 44 magnetic insulators of 3d metals, HSE06 missed the measured gap, mostly an edge of absorption, by 0.7 eV on average, and was usually too wide."}, "notes": ["Whether the gap is direct is judged in the zone of the magnetic cell, which is twice as large as the crystal's primitive cell and folds its bands.", "HSE06 can open a false gap in a magnetic chalcogenide, pnictide or intermetallic compound of V, Cr, Fe, Co or Ni that is really a metal, or make a real gap far too wide: in one of our tests three times the measured one.", "Excitations within a partly filled d shell can absorb light far below this gap.", "The remaining notes are on the crystal's structure and ground state.", "r²SCAN can choose the wrong magnetic order, or give one to a crystal that really has none."], "caution": "The crystal's structure or ground state is in some doubt; see the notes after the results.", "structure": {"cell": {"a": 6.28, "b": 10.877, "c": 6.856, "beta": 107.83}, "sites": [["Na", "2a", 0, 0, 0], ["Na", "4g", 0, 0.336, 0], ["Sc", "2d", 0, 0.5, 0.5], ["Cr", "4h", 0, 0.1669, 0.5], ["S", "4i", 0.2208, 0, 0.7073], ["S", "8j", 0.2434, 0.3258, 0.707]], "relaxed_in": "r²SCAN", "starting_structure": "a calculated one from the Alexandria database"}, "values": {"band_gap_eV": 2.67, "gap_type": "indirect", "least_direct_gap_eV": 2.84}, "ground_state": {"method": "r²SCAN", "program": "dft", "energy_above_hull_meV_per_atom": 16, "band_gap_eV": 2.01, "magnetic_order": "antiferromagnetic", "kind_of_order_is_decided_in_this_method": false}, "notes_on_the_results": {"notes": ["The remaining notes are on the crystal's structure and ground state.", "The magnetic order is undecided, since the lowest states are too close to rank with confidence.", "The gap depends on the order: in r²SCAN and on the same k-points, another state, with a net moment of 6.0 μB per formula unit, has a gap that is 0.12 eV narrower."]}, "run_times": {"this_property": ["HSE06 single point with band energies (24 atoms, 24 k-points, bands at 6 k-points, spin-polarised): 67 s on 16 vCPUs (Intel Xeon)."]}}